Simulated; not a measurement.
{"formula": "C8H9F2N3O4", "space_group": "P2_1", "property": "band gap under pressure", "method": {"name": "r²SCAN+rVV10, from cells of slightly less and more volume with the shape and atoms relaxed, at 0 K", "program": "dft", "known_error": "In our tests of r²SCAN on nine mostly stiff crystals without moments, the gap's dE/d ln V was on average 1.0 eV from the measured one and its dE/dP 7 meV per GPa, though a soft crystal's error per GPa can be many times that."}, "notes": ["Its molecules, chains or layers are only weakly bound to one another, so the modulus, and any slope per GPa, is rough.", "The remaining notes are on the crystal's structure and ground state.", "In a crystal of molecules, the gap in r²SCAN+rVV10 was typically 35 to 45% narrower than by G₀W₀ in our tests."], "structure": {"cell": {"a": 8.527, "b": 5.441, "c": 10.001, "beta": 102.8}, "sites": [["C", "2a", 0.051, 0, 0.3145], ["C", "2a", 0.1429, -0.0003, 0.4629], ["C", "2a", 0.1634, 0.139, 0.2391], ["C", "2a", 0.1975, 0.0773, 0.004], ["C", "2a", 0.2477, 0.225, 0.4679], ["C", "2a", 0.3463, 0.6433, 0.103], ["C", "2a", 0.3496, 0.7164, 0.9635], ["C", "2a", 0.387, 0.2339, 0.5914], ["H", "2a", 0.0152, 0.8193, 0.2718], ["H", "2a", 0.0652, 0.0013, 0.5359], ["H", "2a", 0.0999, 0.2974, 0.1854], ["H", "2a", 0.1729, 0.3885, 0.4693], ["H", "2a", 0.2709, 1, 0.8274], ["H", "2a", 0.3419, 0.3761, 0.7608], ["H", "2a", 0.4013, 0.4714, 0.1434], ["H", "2a", 0.4667, 0.0763, 0.5926], ["H", "2a", 0.4571, 0.4017, 0.5919], ["O", "2a", 0.1261, 0.2664, 0.9625], ["O", "2a", 0.2995, 0.2139, 0.341], ["O", "2a", 0.3172, 0.2245, 0.7086], ["O", "2a", 0.4206, 0.6036, 0.8882], ["N", "2a", 0.2176, 0.9933, 0.1377], ["N", "2a", 0.2661, 0.9281, 0.9219], ["N", "2a", 0.2847, 0.7771, 0.184], ["F", "2a", 0.0869, 0.642, 0.694], ["F", "2a", 0.2392, 0.7908, 0.4862]], "relaxed_in": "r²SCAN+rVV10", "starting_structure": "a measured one from the Crystallography Open Database"}, "values": {"gap_slope_with_pressure_meV_per_GPa": -61.8, "gap_slope_with_log_volume_eV": 1.02, "least_direct_gap_slope_with_log_volume_eV": 1.02, "hydrostatic_bulk_modulus_GPa": 16.5}, "ground_state": {"method": "r²SCAN+rVV10", "program": "dft", "energy_above_hull_meV_per_atom": 304, "band_gap_eV": 3.47, "magnetic_order": "none"}, "notes_on_the_results": {"notes": ["With 2% less and more volume (steps of 0.02 in ln V), and the shape and atoms relaxed, the pressure changes by +0.36 and −0.30 GPa, which is a bulk modulus of 16.5 GPa. Each 1% of volume changes a by 0.63%, b by 0.34% and c by 0.05%, and the angles too.", "The r²SCAN+rVV10 gap changes by −21 meV when squeezed and by +19 meV when stretched, so dE/d ln V is 1.02 eV and dE/dP is −61.8 meV per GPa.", "The gap stays direct, so the least direct gap has nearly the same slope.", "The remaining notes are on the crystal's structure and ground state.", "Its volume ends 8% smaller than in the measured structure from which it began. The calculation leaves out thermal and zero-point expansion."]}, "run_times": {"this_property": ["r²SCAN+rVV10 relaxation in a fixed cell, 9 runs (52 atoms, 80 k-points): from 32 s (1 step) to 2.5 min (10 steps) on 16 vCPUs (Intel Xeon), summing to 13 min.", "r²SCAN+rVV10 single point with band energies, 3 runs (52 atoms, 24 k-points, bands at 33 k-points): 12 to 20 s each on 16 vCPUs (Intel Xeon), summing to 48 s.", "Together these used 3.6 vCPU-hours."]}}